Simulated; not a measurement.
{"formula": "Hf2TiGa2", "space_group": "P4/mbm", "property": "altermagnetism and spin splitting", "method": {"name": "r²SCAN", "program": "dft", "known_error": "Its classing of a given order agreed with a second analysis for all 137 antiferromagnets in our tests, so it is as sure as the calculated order and structure."}, "notes": ["In the calculated order, spins are opposed in all of the Ti–Ti pairs at 3.75 Å and in none at 4.96 Å. The real crystal's pattern can be another.", "The values leave out spin–orbit coupling.", "The remaining notes are on the crystal's structure and ground state.", "r²SCAN can give a metal moments that are too large, or that the real one lacks, and can choose the wrong order."], "structure": {"cell": {"a": 7.008, "c": 3.748}, "sites": [["Hf", "4g", 0.177, 0.677, 0], ["Ti", "2b", 0, 0, 0.5], ["Ga", "4h", 0.375, 0.875, 0.5]], "relaxed_in": "r²SCAN", "starting_structure": "a calculated one from the Alexandria database"}, "values": {"is_altermagnet": false, "largest_spin_moment_within_a_sphere_μB": 1.22, "best_other_order_less_best_altermagnet_meV_per_magnetic_atom": -103}, "ground_state": {"method": "r²SCAN", "program": "dft", "energy_above_hull_meV_per_atom": 32, "magnetic_order": "antiferromagnetic"}, "notes_on_the_results": {"notes": ["It isn't an altermagnet, since a translation takes one spin's atoms to the other's, which makes the two spins' bands the same at every k-point. Of the orders that were searched, the best altermagnet lies 103 meV per Ti higher. That compares the best order of each sort on the structure and k-points of the search's rougher runs, and so leaves out what each gains by relaxing."]}}